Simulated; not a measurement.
{"material": "amorphous Sc₀.₆Y₀.₄O₁.₅ on monolayer MoS₂", "family": "amorphous insulators on monolayer channels", "design": {"channel": "MoS2", "host": "Sc", "guest": "Y", "share": 0.4, "nitrogen": 0}, "what": "one cell of amorphous Sc₀.₆Y₀.₄O₁.₅", "formula": "Sc24Y16O60", "method": "Quenched from the melt with the learned potential PET-MAD, which also gave the vibrations, and relaxed with its cell in r²SCAN (our DFT code). The gap with vibrations is from one snapshot, so its difference from the gap at rest is noisy. A gap is at Γ. It passes over one filled level for every 20 anions, and up to as many empty ones that are spread over fewer than ten atoms. The optical permittivity is from r²SCAN in VASP.", "check_against_measurements": {"summary": "This method failed its check, against 20 barriers for holes by photoemission on MoS₂ and WS₂ of one or more layers. A change of insulator was 1.31 eV off (root mean square), where 0.5 was allowed and predicting no change gives 1.28. The values were 1.0 eV off, and the worst, one each of TiO₂ and ZnO, 2.5 eV. Three changes of channel on silica were 0.95 eV off, against 0.57. Six conduction edges by internal photoemission were from 0.4 eV too low to 1.4 eV too high. These figures are from before hydrogen was tethered to the anions in the melt. The channel's gap, which the barrier for electrons subtracts, is unchecked, as are the density, the permittivity and the bonds.", "properties": {}}, "caveats": ["By our own rule, a cell is partly crystallised if its cations' strongest Bragg peak is over half a perfect crystal's. Glassy ones have 0.15 to 0.4 of it, and some lie between.", "The hybrid's gaps of these glasses can miss those of real films by about 2 eV either way. Silica's is 9.9 eV against a measured 8.9 (Afanas'ev and Stesmans, 2000)."], "quench_ps": 13.8, "partly_crystallised": false, "density_g_cm3": 4.3, "optical_permittivity_zz": 4.082, "gap_ev": {"r2scan": 4.316, "hse06": 5.419, "dielectric_dependent_pbe0": 6.133, "dielectric_dependent_pbe0_with_vibrations": 6.01}, "cations": {"Sc": {"anions_around": 5.625, "median_bond_angstrom": 2.098}, "Y": {"anions_around": 6.812, "median_bond_angstrom": 2.327}}, "largest_force_left_ev_angstrom": 0.058, "structure_from_learned_potential": {"lattice_angstrom": [[11.081, 0.0, 0.0], [0.0, 11.081, 0.0], [0.0, 0.0, 11.081]], "sites_fractional": [["O", 0.1169, 0.4078, 0.2941], ["Sc", 0.4245, 0.7006, 0.727], ["Sc", 0.1336, 0.8053, 0.8186], ["O", 0.5976, 0.4219, 0.911], ["Sc", 0.217, 0.5704, 0.2795], ["O", 0.8556, 0.3854, 0.349], ["Y", 0.7016, 0.8031, 0.7258], ["Sc", 0.5265, 0.8811, 0.4699], ["O", 0.7675, 0.9366, 0.8677], ["Y", 0.8989, 0.7999, 0.968], ["Sc", 0.319, 0.0169, 0.6813], ["O", 0.4463, 0.9479, 0.3206], ["O", 0.1258, 0.6553, 0.1461], ["O", 0.9109, 0.0707, 0.6471], ["O", 0.573, 0.6513, 0.1059], ["Sc", 0.8813, 0.202, 0.3223], ["O", 0.4236, 0.0353, 0.541], ["O", 0.4057, 0.7671, 0.5374], ["Sc", 0.6538, 0.3564, 0.7502], ["O", 0.2759, 0.1975, 0.0693], ["O", 0.3611, 0.6995, 0.2348], ["Sc", 0.236, 0.3269, 0.4204], ["O", 0.1423, 0.6612, 0.423], ["O", 0.6596, 0.9707, 0.565], ["O", 0.7651, 0.1677, 0.9403], ["O", 0.7697, 0.198, 0.4744], ["O", 0.0378, 0.6783, 0.8989], ["O", 0.3433, 0.4696, 0.3677], ["O", 0.5839, 0.6409, 0.6468], ["Sc", 0.0214, 0.9858, 0.2785], ["Y", 0.1872, 0.5457, 0.9704], ["Y", 0.65, 0.3422, 0.3287], ["O", 0.1989, 0.1497, 0.7295], ["O", 0.2009, 0.8892, 0.9813], ["O", 0.3183, 0.4763, 0.118], ["O", 0.8311, 0.3528, 0.7551], ["Y", 0.792, 0.0507, 0.1104], ["O", 0.6327, 0.7783, 0.3595], ["Sc", 0.2895, 0.013, 0.4031], ["Y", 0.452, 0.4917, 0.5297], ["O", 0.526, 0.8416, 0.8116], ["O", 0.3187, 0.6869, 0.8948], ["O", 0.5358, 0.1723, 0.0351], ["Y", 0.5846, 0.0562, 0.8795], ["Sc", 0.1369, 0.2774, 0.1636], ["O", 0.8144, 0.018, 0.3077], ["Y", 0.7126, 0.6193, 0.4828], ["Sc", 0.9508, 0.5961, 0.7493], ["Sc", 0.4702, 0.5426, 0.2151], ["O", 0.8863, 0.5482, 0.582], ["Sc", 0.0741, 0.1148, 0.5872], ["Y", 0.9338, 0.5103, 0.1979], ["O", 0.0515, 0.4553, 0.8034], ["Sc", 0.8348, 0.9864, 0.4936], ["O", 0.9355, 0.9086, 0.128], ["O", 0.2618, 0.1771, 0.323], ["Y", 0.5797, 0.1623, 0.5407], ["Y", 0.1809, 0.0856, 0.9269], ["O", 0.0011, 0.1013, 0.4234], ["O", 0.5605, 0.3929, 0.1542], ["O", 0.1923, 0.9308, 0.2693], ["O", 0.7492, 0.2267, 0.1921], ["Y", 0.8856, 0.3526, 0.5588], ["Sc", 0.9436, 0.35, 0.9139], ["O", 0.1887, 0.9779, 0.5473], ["O", 0.8317, 0.6659, 0.1018], ["Sc", 0.8917, 0.0711, 0.8237], ["O", 0.0131, 0.1879, 0.9008], ["Sc", 0.6827, 0.3013, 0.0418], ["Sc", 0.9711, 0.7061, 0.4855], ["Y", 0.4143, 0.3456, 0.0054], ["Sc", 0.7021, 0.579, 0.9992], ["Sc", 0.5242, 0.8126, 0.1949], ["Sc", 0.231, 0.7246, 0.5628], ["O", 0.7906, 0.6638, 0.8469], ["O", 0.5234, 0.1992, 0.3495], ["O", 0.6275, 0.3826, 0.5682], ["O", 0.9543, 0.861, 0.3944], ["Sc", 0.3768, 0.8613, 0.922], ["O", 0.3774, 0.0376, 0.8582], ["O", 0.3474, 0.3274, 0.567], ["Y", 0.8056, 0.8022, 0.2559], ["O", 0.004, 0.1558, 0.1843], ["O", 0.814, 0.7836, 0.5669], ["O", 0.0552, 0.4029, 0.0566], ["O", 0.2861, 0.8421, 0.7268], ["Sc", 0.2385, 0.8101, 0.1488], ["O", 0.5863, 0.1902, 0.7408], ["O", 0.8142, 0.433, 0.0369], ["O", 0.4089, 0.9085, 0.0917], ["O", 0.5788, 0.5258, 0.3696], ["Y", 0.2127, 0.3628, 0.708], ["O", 0.2955, 0.4039, 0.8726], ["O", 0.3067, 0.5759, 0.6466], ["Y", 0.432, 0.1092, 0.1945], ["O", 0.0175, 0.9407, 0.8491], ["O", 0.0649, 0.718, 0.6588], ["O", 0.085, 0.3027, 0.5529], ["O", 0.8663, 0.6358, 0.3484], ["O", 0.6684, 0.9032, 0.1265]]}, "structure_after_r2scan": {"lattice_angstrom": [[10.996, -0.245, 0.07], [-0.245, 10.774, -0.037], [0.07, -0.037, 11.289]], "sites_fractional": [["O", 0.0996, 0.4164, 0.3], ["Sc", 0.4179, 0.6722, 0.7456], ["Sc", 0.1343, 0.7934, 0.8143], ["O", 0.5956, 0.422, 0.9234], ["Sc", 0.2058, 0.5848, 0.2876], ["O", 0.8298, 0.4026, 0.3482], ["Y", 0.6972, 0.7831, 0.7271], ["Sc", 0.5367, 0.8656, 0.4651], ["O", 0.7669, 0.9326, 0.8545], ["Y", 0.9011, 0.7995, 0.971], ["Sc", 0.315, 0.0179, 0.677], ["O", 0.4545, 0.9349, 0.3205], ["O", 0.1178, 0.6568, 0.1477], ["O", 0.906, 0.1086, 0.6447], ["O", 0.5635, 0.6391, 0.1079], ["Sc", 0.8859, 0.2255, 0.3129], ["O", 0.4367, 0.017, 0.55], ["O", 0.4382, 0.7269, 0.5496], ["Sc", 0.6418, 0.4005, 0.7479], ["O", 0.2747, 0.1891, 0.0646], ["O", 0.3547, 0.6976, 0.2257], ["Sc", 0.2199, 0.3401, 0.4257], ["O", 0.148, 0.6873, 0.4249], ["O", 0.6691, 0.9669, 0.5622], ["O", 0.769, 0.1734, 0.937], ["O", 0.7608, 0.1935, 0.46], ["O", 0.0294, 0.6701, 0.8993], ["O", 0.3301, 0.4881, 0.376], ["O", 0.5627, 0.5721, 0.7033], ["Sc", 0.04, 0.0092, 0.2888], ["Y", 0.1773, 0.541, 0.9745], ["Y", 0.6318, 0.322, 0.3244], ["O", 0.1926, 0.1502, 0.7324], ["O", 0.2009, 0.8873, 0.9781], ["O", 0.2979, 0.453, 0.126], ["O", 0.8244, 0.3933, 0.7617], ["Y", 0.8193, 0.0588, 0.1054], ["O", 0.6394, 0.7721, 0.3469], ["Sc", 0.3273, 0.048, 0.4027], ["Y", 0.4557, 0.4956, 0.5292], ["O", 0.5224, 0.8259, 0.812], ["O", 0.3041, 0.6874, 0.8908], ["O", 0.5307, 0.1632, 0.0228], ["Y", 0.5919, 0.0619, 0.867], ["Sc", 0.1547, 0.2943, 0.1679], ["O", 0.8281, 0.0277, 0.2998], ["Y", 0.7419, 0.577, 0.4562], ["Sc", 0.9406, 0.574, 0.7489], ["Sc", 0.456, 0.5316, 0.2211], ["O", 0.9087, 0.5308, 0.5721], ["Sc", 0.0804, 0.1257, 0.5839], ["Y", 0.9341, 0.5193, 0.1919], ["O", 0.0541, 0.4464, 0.8141], ["Sc", 0.8327, 0.0168, 0.4831], ["O", 0.959, 0.9131, 0.1317], ["O", 0.2508, 0.2019, 0.3156], ["Y", 0.5808, 0.1632, 0.5515], ["Y", 0.175, 0.0828, 0.9232], ["O", 0.9982, 0.1362, 0.4246], ["O", 0.539, 0.3711, 0.1592], ["O", 0.215, 0.9603, 0.2585], ["O", 0.745, 0.2248, 0.1891], ["Y", 0.8779, 0.3331, 0.573], ["Sc", 0.9346, 0.3447, 0.9233], ["O", 0.2015, 0.0064, 0.5287], ["O", 0.8286, 0.6707, 0.106], ["Sc", 0.895, 0.0663, 0.8157], ["O", 0.0061, 0.1795, 0.9119], ["Sc", 0.675, 0.2966, 0.0416], ["Sc", 0.9761, 0.7176, 0.4963], ["Y", 0.4106, 0.342, 0.001], ["Sc", 0.6977, 0.5779, 0.0031], ["Sc", 0.5353, 0.8096, 0.1915], ["Sc", 0.2442, 0.7164, 0.5672], ["O", 0.7862, 0.6586, 0.8519], ["O", 0.4943, 0.177, 0.3622], ["O", 0.6427, 0.385, 0.5562], ["O", 0.9554, 0.8852, 0.4174], ["Sc", 0.3767, 0.8646, 0.9187], ["O", 0.379, 0.038, 0.8484], ["O", 0.3467, 0.321, 0.5607], ["Y", 0.8181, 0.8134, 0.2592], ["O", 0.007, 0.1674, 0.1858], ["O", 0.7971, 0.7377, 0.5713], ["O", 0.0478, 0.4004, 0.0596], ["O", 0.2852, 0.8368, 0.7124], ["Sc", 0.2375, 0.8198, 0.1484], ["O", 0.5901, 0.2109, 0.7409], ["O", 0.8098, 0.4341, 0.0406], ["O", 0.4158, 0.9065, 0.0864], ["O", 0.5719, 0.5127, 0.363], ["Y", 0.2164, 0.369, 0.7111], ["O", 0.3003, 0.4144, 0.8739], ["O", 0.2919, 0.5606, 0.6484], ["Y", 0.4201, 0.096, 0.1739], ["O", 0.0203, 0.936, 0.8378], ["O", 0.0675, 0.712, 0.6602], ["O", 0.0859, 0.3147, 0.5644], ["O", 0.8901, 0.6481, 0.3442], ["O", 0.6883, 0.9008, 0.1213]]}, "run_times": ["r²SCAN and HSE06 on the channel in our DFT code, 2 runs (3 to 12 atoms): 8 to 30 s each on 16 vCPUs (AMD EPYC, Intel Xeon).", "melt, quench and vibrations of the glass with PET-MAD, 6 runs (100 atoms): 2,386 to 2,491 s each on 4 vCPUs (AMD EPYC).", "r²SCAN relaxation of the glass in our DFT code, 6 runs (100 atoms): 140 to 402 s each on 16 vCPUs (AMD EPYC, Intel Xeon).", "levels of the glass in our DFT code, once with HSE06 and twice with dielectric-dependent PBE0, 6 runs (100 atoms): 221 to 456 s each on 16 vCPUs (AMD EPYC, Intel Xeon).", "melt and quench of the film with PET-MAD, 16 runs (127 atoms): 1,159 to 7,554 s each on 4 vCPUs (AMD EPYC, Intel Xeon).", "relaxation of the sheet on the film with PET-MAD and D3, 16 runs (163 atoms): 347 to 991 s each on 4 vCPUs (AMD EPYC, Intel Xeon).", "r²SCAN+rVV10 relaxation of the stack in our DFT code, 16 runs (163 atoms): 68 to 150 s each on 16 vCPUs (AMD EPYC, Intel Xeon)."]}